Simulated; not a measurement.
{"formula": "TeSeO4", "space_group": "Cc", "property": "phonon spectrum", "method": {"name": "harmonic phonons by finite displacements in r²SCAN", "program": "The DFT code for the forces and phonopy 4.13 for the interpolation, with our own scripts for the force constants and sums", "known_error": "In our tests of r²SCAN on insulators without moments, the highest optical frequency at Γ, without any longitudinal shift, was typically 1.3% from the measured one (91 crystals) and the entropy at 298 K 1.2% (62), with nine in ten within about 6 and 4%, but one soft polar mode was 30% too low."}, "notes": ["The force constants are from frozen waves at 9 distinct wavevectors, on a superlattice that is at least 14 Å across. One further wave was calculated apart, and the interpolation doesn't use it.", "The LO–TO splitting is from Born charges and ε∞ found by perturbation theory with r²SCAN.", "The optical frequencies at Γ are without the shift of the longitudinal modes.", "The sums over the modes are given whether or not the crystal survives to each temperature, and leave out anharmonicity and thermal expansion.", "An instability between the calculated wavevectors could be missed, as could a weak one to a uniform strain.", "The Debye temperature is that of a Debye spectrum with the same mean frequency, and can lie far from the usual one, which rests on the sound waves.", "Wavevectors q are in the reciprocal axes of the conventional cell. After ≡ comes the shortest equivalent one.", "The values leave out spin–orbit coupling.", "The remaining notes are on the crystal's structure and ground state.", "The gap in r²SCAN is typically 20 to 30% too narrow, by our tests.", "With spin–orbit coupling a gap in r²SCAN is usually too narrow, so it needn't be nearer the real one than the gap without."], "caution": "Some of these results are doubtful; see the notes after them.", "structure": {"cell": {"a": 8.078, "b": 12.558, "c": 4.462, "beta": 123.4}, "sites": [["Te", "4a", 0, 0.1107, 0], ["Se", "4a", 0.0014, 0.3777, 0.2583], ["O", "4a", 0.1881, 0.3902, 0.1809], ["O", "4a", 0.3146, 0.1068, 0.3123], ["O", "4a", 0.498, 0.4528, 0.885], ["O", "4a", 0.4988, 0.2544, 0.8238]], "relaxed_in": "r²SCAN", "starting_structure": "a measured one from the Crystallography Open Database"}, "values": {"has_imaginary_modes": false, "highest_frequency_cm-1": 845, "optical_frequencies_at_gamma_cm-1": [17, 64, 77, 101, 114, 128, 130, 143, 147, 155, 169, 183, 200, 235, 245, 293, 295, 320, 355, 371, 381, 426, 437, 453, 471, 553, 561, 628, 675, 704, 799, 814, 825], "highest_longitudinal_frequency_at_gamma_cm-1": 843, "frequencies_at_zone_boundary_cm-1": {"q = (1, 0, 0) ≡ (0, 1, 0)": [33, 47, 52, 58, 71, 89, 89, 99, 109, 117, 123, 132, 160, 201, 202, 217, 234, 263, 291, 301, 317, 356, 366, 390, 428, 454, 465, 509, 548, 566, 627, 700, 753, 794, 828, 845], "q = (1/2, 1/2, 0)": [36, 44, 61, 72, 88, 91, 105, 112, 131, 139, 152, 160, 195, 208, 225, 235, 254, 288, 305, 307, 331, 335, 369, 405, 426, 447, 468, 476, 626, 655, 659, 664, 769, 788, 816, 831], "q = (1/2, 1/2, 1/2)": [38, 45, 52, 75, 90, 92, 97, 102, 113, 121, 133, 143, 179, 183, 186, 209, 237, 246, 289, 308, 312, 351, 364, 376, 432, 448, 470, 484, 549, 553, 650, 711, 717, 788, 813, 825], "q = (0, 0, 1/2)": [53, 53, 64, 64, 105, 105, 118, 118, 136, 136, 146, 146, 200, 200, 239, 239, 283, 283, 295, 295, 327, 327, 370, 370, 444, 444, 476, 476, 635, 635, 667, 667, 758, 758, 811, 811], "q = (1, 0, 1/2)": [53, 53, 64, 64, 107, 107, 117, 117, 135, 135, 148, 148, 198, 198, 240, 240, 283, 283, 296, 296, 327, 327, 370, 370, 444, 444, 476, 476, 636, 636, 666, 666, 758, 758, 811, 811]}, "dispersion_cm-1": {"(ζ, 0, 0)": {"ζ = 0": [0, 0, 0, 38, 64, 77, 101, 114, 128, 130, 143, 155, 161, 169, 183, 235, 245, 293, 295, 318, 355, 371, 377, 381, 426, 437, 453, 471, 553, 628, 675, 703, 769, 799, 814, 825], "ζ = 1/2*": [34, 45, 56, 72, 81, 91, 94, 127, 136, 141, 154, 157, 201, 206, 225, 230, 254, 288, 298, 317, 330, 341, 375, 392, 429, 454, 458, 477, 627, 652, 656, 670, 772, 781, 819, 831], "ζ = 1": [33, 47, 52, 58, 71, 89, 89, 99, 109, 117, 123, 132, 160, 201, 202, 217, 234, 263, 291, 301, 317, 356, 366, 390, 428, 454, 465, 509, 548, 566, 627, 700, 753, 794, 828, 845]}, "(0, ζ, 0)": {"ζ = 0": [0, 0, 0, 17, 64, 77, 102, 114, 128, 142, 147, 149, 155, 183, 186, 200, 245, 245, 293, 295, 320, 355, 381, 389, 426, 453, 462, 541, 553, 561, 628, 704, 754, 800, 825, 843], "ζ = 1/2*": [19, 33, 38, 52, 61, 81, 88, 115, 121, 122, 135, 139, 157, 192, 200, 206, 240, 255, 292, 298, 318, 356, 366, 399, 425, 454, 462, 525, 550, 564, 628, 701, 753, 798, 826, 844], "ζ = 1": [33, 47, 52, 58, 71, 89, 89, 99, 109, 117, 123, 132, 160, 201, 202, 217, 234, 263, 291, 301, 317, 356, 366, 390, 428, 454, 465, 509, 548, 566, 627, 700, 753, 794, 828, 845]}, "(0, 0, ζ)": {"ζ = 0": [0, 0, 0, 34, 64, 77, 101, 114, 130, 130, 143, 155, 159, 169, 183, 235, 240, 293, 295, 300, 323, 355, 371, 382, 427, 437, 471, 473, 553, 595, 675, 685, 737, 799, 814, 832], "ζ = 1/4": [42, 46, 60, 71, 76, 85, 113, 114, 132, 134, 140, 155, 179, 200, 228, 230, 243, 295, 295, 301, 320, 347, 368, 378, 437, 442, 472, 476, 592, 605, 663, 692, 735, 789, 810, 825], "ζ = 1/2": [53, 53, 64, 64, 105, 105, 118, 118, 136, 136, 146, 146, 200, 200, 239, 239, 283, 283, 295, 295, 327, 327, 370, 370, 444, 444, 476, 476, 635, 635, 667, 667, 758, 758, 811, 811]}}, "density_of_states": {"bin_width_cm-1": 50, "percent_of_modes": [4, 13, 15, 6, 9, 7, 7, 7, 5, 6, 0, 3, 4, 4, 2, 4, 6]}, "mean_frequency_cm-1": 335, "mean_frequency_by_element_cm-1": {"Te": 170, "Se": 245, "O": 399}, "debye_temperature_of_the_mean_frequency_K": 643, "widest_gap_cm-1": 20, "branch_groups": [{"branches": 24, "range_cm-1": [0, 405], "kinetic_energy_percent": {"O": 57, "Te": 24, "Se": 20}}, {"branches": 4, "range_cm-1": [425, 541], "kinetic_energy_percent": {"O": 84, "Se": 11}}, {"branches": 6, "range_cm-1": [548, 800], "kinetic_energy_percent": {"O": 86, "Se": 11}}, {"branches": 2, "range_cm-1": [807, 845], "kinetic_energy_percent": {"O": 90}}], "zero_point_energy_meV_per_atom": 62.3, "vibrational_free_energy_meV_per_atom": {"50 K": 62, "100 K": 59, "200 K": 46, "298 K": 25, "600 K": -76, "1000 K": -265}, "vibrational_entropy_J_per_K_mol_atoms": {"50 K": 3.0, "100 K": 8.0, "200 K": 17.0, "298 K": 24.1, "600 K": 39.1, "1000 K": 51.3}, "isochoric_heat_capacity_J_per_K_mol_atoms": {"50 K": 5.0, "100 K": 9.9, "200 K": 16.0, "298 K": 19.4, "600 K": 23.1, "1000 K": 24.2}, "isochoric_specific_heat_at_298_K_J_per_g_K": 0.43, "mean_on_site_force_constant_N_per_m": {"Te": 335, "Se": 507, "O": 203}, "rms_displacement_along_one_axis_at_298_K_Å": null, "rms_displacement_along_one_axis_at_0_K_Å": null, "rms_displacement_by_axis_at_298_K_Å": null}, "ground_state": {"method": "r²SCAN", "program": "dft", "energy_above_hull_meV_per_atom": 0, "magnetic_order": "none"}, "notes_on_the_results": {"notes": ["No mode is imaginary at the wavevectors that were calculated. Between them the interpolation dips to 24i cm⁻¹ in a few modes, which is probably its own error. Calculated directly at q = (1/8, 1/8, −1/8), where it gave 24i, the lowest mode is 11 cm⁻¹. At its other dips, calculated directly, the lowest mode is 17 cm⁻¹ at q = (1/6, 1/6, 0).", "The zone's boundary is listed only where a wave doubles the cell. The softest mode there has 52% of its kinetic energy on Se, 38% on O and 10% on Te. O moves furthest.", "The displacements are unsettled and may be far off, and the sums at 50 to 200 K are less sure than the rest, since they rest on the longest waves, which the interpolation makes too soft.", "The dispersion's lines are in the reciprocal axes of the conventional cell, and run from Γ up to the wave that doubles the primitive cell. A point with * is interpolated, which is least sure for the lowest branches, and can make a real mode imaginary. At ζ = 0 the longitudinal modes have their shift for that direction. Here the interpolation may well make the lowest modes too soft.", "The remaining notes are on the crystal's structure and ground state.", "The crystal's structure is within 0.1 Å of space group Ima2.", "The crystal's relaxation began in space group P1 with 12 atoms in the primitive cell, and ended within 0.03 Å of the higher symmetry of space group Cc."]}, "run_times": {"this_property": ["r²SCAN single point, 39 runs (12 atoms): from 22 s (128 k-points) to 35 s (144 k-points) on 4 vCPUs (AMD EPYC), summing to 17 min.", "r²SCAN single point, 270 runs: from 13 s (24 atoms, 64 k-points) to 85 s (96 atoms, 16 k-points) on 16 vCPUs, summing to 2.3 h.", "r²SCAN DFPT permittivity and Born charges with their ground state (12 atoms, 45 k-points, 256-point k-mesh for the density and further k-points of its own for the field's response): 44 s on 16 vCPUs (AMD EPYC).", "phonopy, phonon spectrum and thermal properties from given force constants (12 atoms): 5 s on 4 vCPUs (AMD EPYC).", "phonopy, phonon density of states from given force constants (12 atoms): 5 s on 4 vCPUs (AMD EPYC).", "phonopy, phonon dispersion from given force constants (12 atoms): 2 s on 4 vCPUs (AMD EPYC).", "Together these used 37 vCPU-hours."]}}